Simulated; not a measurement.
{"formula": "YScSe3", "space_group": "R3c", "property": "band gap", "method": {"name": "HSE06, without phonons or spin–orbit coupling, but for the values that name the coupling", "program": "dft", "known_error": "In our tests on 150 semiconductors to which it gave 1 to 4 eV, HSE06 missed the measured gap by 0.3 eV on average, and was up to about 1 eV too narrow in ionic ones."}, "notes": ["HSE06's band edges were sought on its k-mesh, at points where the ground state's bands lie at or near their edges, and where its own levels pointed to a narrower gap. So a place that symmetry doesn't fix is usually taken from those bands, and is only rough.", "The change that spin–orbit coupling makes to the gap is from HSE06 made self-consistent with it.", "In our tests on 16 gaps under 4 eV, HSE06 with the coupling was 0.2 eV narrower than measured on average, and it can be 1 eV narrower in an ionic crystal.", "Coordinates of k are in the reciprocal axes of the conventional cell."], "structure": {"cell": {"a": 6.95, "c": 18.722}, "sites": [["Y", "6a", 0, 0, 0], ["Sc", "6a", 0, 0, 0.195], ["Se", "18b", 0.04, 0.3459, 0.2698]], "relaxed_in": "r²SCAN+rVV10", "starting_structure": "a calculated one from the Alexandria database"}, "values": {"band_gap_eV": 2.4, "gap_type": "indirect", "valence_top_at": "Γ", "conduction_bottom_at": "near k = (0.3, 0.3, 0)", "least_direct_gap_eV": 2.51, "least_direct_gap_at": "Γ", "band_gap_with_spin_orbit_eV": 2.28, "least_direct_gap_with_spin_orbit_eV": 2.39}, "ground_state": {"method": "r²SCAN+rVV10", "program": "dft", "energy_above_hull_meV_per_atom": 46, "band_gap_eV": 1.85, "magnetic_order": "none"}, "run_times": {"this_property": ["HSE06 single point with band energies (10 atoms, 50 k-points, bands at 4 k-points): 88 s on 16 vCPUs (Intel Xeon).", "r²SCAN+SOC single point with band energies (10 atoms, 3×3×3 k-mesh, with a search for the band edges over many further k-points): 12 s on 16 vCPUs (Intel Xeon).", "HSE06+SOC single point with band energies (10 atoms, 50 k-points, bands at 2 k-points): 6.4 min on 32 vCPUs (Intel Xeon).", "r²SCAN single point, 2 runs (10 atoms): 14 s (50 k-points) and 25 s (162 k-points) on 4 vCPUs (Intel Xeon).", "r²SCAN single point with band energies, 2 runs (10 atoms, 50 k-points): 18 s (bands at 11 k-points) and 24 s (bands at 33 k-points) on 4 vCPUs (Intel Xeon).", "Together these used 3.9 vCPU-hours."]}}